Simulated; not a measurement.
{"series": "Knocking As off bare GaAs(110), from atom 54", "what_changes": "the kick's angle from the normal, at one azimuth", "about": "These values are gathered from the members' own records, and the series may have further members that aren't given here. A pair of members is compared in the methods that have both. The methods disagree on it if two put it in opposite orders, each by more than any stated margin, and it's otherwise too close to tell if one is within that margin. Signs are counted likewise. A percentage is null where the mean size is within the margin. Agreement between methods doesn't show that they're right.", "quantities": [{"quantity": "the least kick that takes it off, in eV", "methods_and_checks": ["Molecular dynamics in r²SCAN in VASP, on few k-points, with each threshold found to within 3%. Where surfaces are compared, each has one site, chosen for its few bonds to the host, and beside a foreign atom if any is. It needn't be the easiest site. A group's atoms all get the same velocity, and the threshold for a recoil of just one of them could be quite different. A sample was searched again in other functionals. Three thresholds in r²SCAN were checked against electron-beam damage. A threshold's largest part is the energy to free an atom, which was checked by 24 elements' cohesive energies, without zero-point or spin–orbit terms. In r²SCAN those are a mean of 0.36 eV (6%) off, and the differences between elements 0.51 eV (25%), of which 94% have the right sign. The three thresholds meet the marks that were set beforehand, and those differences miss theirs, of 20%. Neither check has a surface of this sort, so it's unchecked."], "members": [{"member": "0°", "r²SCAN": 7.71}, {"member": "25°", "note": "After a weaker kick it comes back while moving fast sideways, and might then bounce off.", "r²SCAN": 8.78}, {"member": "50°", "note": "It probably has to squeeze past another atom. After a weaker kick it comes back while moving fast sideways, and might then bounce off.", "r²SCAN": 9.8}]}, {"quantity": "the frozen removal energy, in eV", "methods_and_checks": ["In VASP, on few k-points. The energy to take the kicked atoms far away with every atom frozen, theirs and the slab's, as single points on the r²SCAN structure. The slab and the free atoms are each neutral, and each the lowest that a few starting spins led to. The other methods start from r²SCAN's electronic states, and only rVV10 has long-range dispersion. Nothing relaxes, so it's more than a desorption energy. It can't be measured."], "members": [{"member": "0°", "r²SCAN": 5.75, "r²SCAN+rVV10": 5.92, "PBEsol": 5.91, "RPBE": 4.94, "HSE06": 5.7}, {"member": "25°", "r²SCAN": 5.75, "r²SCAN+rVV10": 5.92, "PBEsol": 5.91, "RPBE": 4.94, "HSE06": 5.7}, {"member": "50°", "r²SCAN": 5.75, "r²SCAN+rVV10": 5.92, "PBEsol": 5.91, "RPBE": 4.94, "HSE06": 5.7}], "agreement": {"margin": 0.1, "all methods": {"on_each_member's_sign": {"agree": 3, "disagree": 0}, "on_each_pair's_order": {"agree": 0, "disagree": 0, "too_close_to_tell": 3}}, "r²SCAN+rVV10 against r²SCAN": {"on_each_member's_sign": {"agree": 3, "disagree": 0}, "on_each_pair's_order": {"agree": 0, "disagree": 0, "too_close_to_tell": 3}, "mean_difference": 0.17, "mean_absolute_difference_as_percent_of_the_mean_size": 3.0, "mean_absolute_difference_in_changes_between_members_as_percent_of_their_mean_size": null}, "PBEsol against r²SCAN": {"on_each_member's_sign": {"agree": 3, "disagree": 0}, "on_each_pair's_order": {"agree": 0, "disagree": 0, "too_close_to_tell": 3}, "mean_difference": 0.16, "mean_absolute_difference_as_percent_of_the_mean_size": 2.8, "mean_absolute_difference_in_changes_between_members_as_percent_of_their_mean_size": null}, "RPBE against r²SCAN": {"on_each_member's_sign": {"agree": 3, "disagree": 0}, "on_each_pair's_order": {"agree": 0, "disagree": 0, "too_close_to_tell": 3}, "mean_difference": -0.81, "mean_absolute_difference_as_percent_of_the_mean_size": 14.1, "mean_absolute_difference_in_changes_between_members_as_percent_of_their_mean_size": null}, "HSE06 against r²SCAN": {"on_each_member's_sign": {"agree": 3, "disagree": 0}, "on_each_pair's_order": {"agree": 0, "disagree": 0, "too_close_to_tell": 3}, "mean_difference": -0.05, "mean_absolute_difference_as_percent_of_the_mean_size": 0.9, "mean_absolute_difference_in_changes_between_members_as_percent_of_their_mean_size": null}}}]}